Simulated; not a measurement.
{"what": "Modifying a surface, as before an etch: added F, on bare Rh(100)", "coverage": "4 F atoms in the cell, which is 3.5 per nm², or 1/4 for each (1×1) cell of the unreconstructed face", "series": "The coverage changes, through 1, 4, 8, 12, 16, 24 and 32 in the cell.", "method": "Plane-wave PAW DFT in our DFT code, with a smooth cutoff centred on 570 eV, a Γ-centred 3×3 mesh, a dipole correction, and Gaussian smearing of 0.2 eV, extrapolated to zero. Slabs and gases were relaxed in r²SCAN+rVV10. RPBE and rev-vdW-DF2 are single points on the r²SCAN+rVV10 structures and lattice, and of those only rev-vdW-DF2 has dispersion. The cell keeps the untreated lattice, so a modified layer can be strained. Energies have no zero-point, thermal or spin–orbit terms, and none is a barrier. Each slab's energy had a search for lower electronic states, spin-polarised ones included. Each gas is the lowest of a few shapes, in each functional's own lowest spin, which needn't be the measured ground state.", "starting_surface": "Rh₈₀, over 114.8 Å². The slab was cut from the bulk crystal, with 5 atomic layers. The lowest 2 are held at the bulk's places.", "search": "Basin hopping with short anneals, on the learned potentials PET-MAD-XS and PET-MAD-S (1.6), which have no spin, tried 8,588 structures, with the added atoms on the surface, in its bonds and beneath it. The lowest structures with other added elements were also tried here, first on a learned potential. The surface's own atoms could move, but none was added or lost. A structure didn't count if a molecule had come off, if two like added atoms had bonded, if one lay among the held atoms, or if it stood over 6 Å above the starting top. DFT calculated 16 of them and relaxed 6, with PET-MAD-S choosing the optimiser's steps. DFT ranked them without spin, apart from the few that had a search for lower states. The lowest in this cell needn't be the real surface's form, nor one that it can reach.", "known_errors": "This kind's check against measurements passed for structures, and missed for energies and levels. In r²SCAN+rVV10, 25 bond lengths of adatoms on metals, Si and Ge were off by a mean 1.3% (0.03 Å), and the commonest site was right in all 30 layers, though for I on Ni(100) the lowest structure was a rebuilt one, and not the measured overlayer. It overbound H, O, Cl and I on metals by a mean 12% of the bond to the free atom (0.41 eV in 14 cases, against a mark of 8%), and by 28% in the four with a halogen. On those 14, rev-vdW-DF2 erred by 12% and RPBE by 5%. They take the lowest calculated coverage, which can be below the measured one. In r²SCAN+rVV10, eight changes of a work function, ionisation energy or electron affinity were off by a mean 38% (0.51 eV, against a mark of 25%), and 11 of 12 measured signs were right. The largest error was 87% (2.6 eV), for O on diamond, where the search found a rebuilt layer that the real surface needn't have. Against nine measured enthalpies of reactions among main-group gases, the bare electronic energies were off by a mean 2% (0.16 eV) in r²SCAN+rVV10, 8% in RPBE, 5% in rev-vdW-DF2 and 2% in HSE06. Against four of tungsten's fluorides, which also lack spin–orbit coupling, r²SCAN+rVV10 overbound by a mean 7% (0.9 eV). Removal energies haven't been checked against measurements, and aren't etch rates. They can jump by several eV between coverages, with how well the hole heals. Of about 1,600 whose remaining atoms another calculation also reached, a fifth were over 10% lower with the rest in its lowest known form. RPBE's removal energies can be far below the others'. In one test each on Si, TiN and HfO₂, relaxing the slabs in RPBE at its own volume raised them by 1, 5 and 19% (up to 0.65 eV), which closed under a fifth of that difference. A second search, twice as hard and from another seed, ended over 0.05 eV a cell above or below the first in 3 of 78 plain overlayers, and in 33 of 76 rebuilt layers. Those 33 differed by a median 3% of the mean reaction energy (0.04 eV), and four by over 10%. On the same structures and one k-point, VASP differed from our DFT code by a mean 0.7% in both 173 reaction energies (0.01 eV) and 100 removal energies (0.03 eV).", "doubts": ["Some of these results are doubtful; see the notes after them."], "lowest_structure_in_r²SCAN+rVV10": "The added atoms lie on the surface, and break none of its back bonds.", "reaction_energies_eV (negative is downhill)": [{"reaction": "1/2 F₂(g) → F(surface)", "mean_from_the_starting_surface": {"r²SCAN+rVV10": -3.14, "RPBE": -2.46, "rev-vdW-DF2": -2.84}, "methods_on_its_sign": "they agree", "mean_from_1_to_4_in_the_cell": {"r²SCAN+rVV10": -3.15, "RPBE": -2.45, "rev-vdW-DF2": -2.84}}, {"reaction": "F(g) → F(surface)", "mean_from_the_starting_surface": {"r²SCAN+rVV10": -4.01, "RPBE": -3.44, "rev-vdW-DF2": -4.02}, "methods_on_its_sign": "they agree"}, {"reaction": "HF(g) → F(surface) + 1/2 H₂(g)", "mean_from_the_starting_surface": {"r²SCAN+rVV10": -0.33, "RPBE": 0.24, "rev-vdW-DF2": -0.13}, "methods_on_its_sign": "they disagree, though the two with dispersion agree"}], "taking_off_an_atom": {"about": "The energy to take one atom of the surface into the gas, alone or with ligands from within 5 Å. PET-MAD-S ranked up to 12 unlike atoms that have enough within that reach, mostly with only their own and the nearest others, and DFT relaxed what the easiest of those left behind. That had no further search, so each value is an upper bound on its reaction's energy in this cell. A lone atom was taken from a modified site. Bonds and moves are net changes, since a like atom can drop into the hole. Only these products were tried.", "from_this_surface": [{"leaves_as": "Rh(g)", "its_unpaired_electrons_in_r²SCAN+rVV10": 3, "energy_eV": {"r²SCAN+rVV10": 6.62, "RPBE": 5.43, "rev-vdW-DF2": 6.84}, "methods_on_the_sign": "they agree", "bonds_cut": {"Rh–Rh": 8, "Rh–F": 1}, "atoms_tried": 1, "largest_move_of_the_rest_Å": 0.31, "doubts": ["Some of these results are doubtful; see the notes after them."], "notes_on_the_results": {"doubts": ["In r²SCAN+rVV10 the program warned of: unconfirmed nonmagnetic state."]}}, {"leaves_as": "RhF₃(g)", "its_unpaired_electrons_in_r²SCAN+rVV10": 2, "energy_eV": {"r²SCAN+rVV10": 6.43, "RPBE": 4.03, "rev-vdW-DF2": 5.91}, "methods_on_the_sign": "they agree", "bonds_cut": {"Rh–Rh": 8, "Rh–F": 5}, "its_ligands": "It had 1 of its 3 ligands, and took 2 from other atoms.", "atoms_tried": 1, "largest_move_of_the_rest_Å": 0.11, "doubts": ["Some of these results are doubtful; see the notes after them."], "with_the_rest_in_its_lowest_known_form": {"about": "Another calculation reached a lower structure of the remaining atoms, by taking Rh off the surface with added F (1 in the cell). Getting there from this one may take several hops, which weren't calculated.", "energy_eV": {"r²SCAN+rVV10": 6.28, "RPBE": 3.9, "rev-vdW-DF2": 5.77}, "doubts": ["Some of these results are doubtful; see the notes after them."], "notes_on_the_results": {"doubts": ["In r²SCAN+rVV10 the program warned of: unconfirmed nonmagnetic state."]}}, "notes_on_the_results": {"doubts": ["In r²SCAN+rVV10 the program warned of: unconfirmed nonmagnetic state."]}}], "from_the_starting_surface": [{"leaves_as": "Rh(g)", "its_unpaired_electrons_in_r²SCAN+rVV10": 3, "energy_eV": {"r²SCAN+rVV10": 6.48, "RPBE": 5.55, "rev-vdW-DF2": 6.83}, "methods_on_the_sign": "they agree", "bonds_cut": {"Rh–Rh": 8}, "atoms_tried": 1, "largest_move_of_the_rest_Å": 0.04, "doubts": ["Some of these results are doubtful; see the notes after them."], "notes_on_the_results": {"doubts": ["In r²SCAN+rVV10 the program warned of: unconfirmed nonmagnetic state."]}}]}, "the_modified_layer": {"about": "All in r²SCAN+rVV10, as means over each group. For the surface's own atoms, two numbers are the values before and after the modification. Bonds are judged by distance. A back bond joins two of the starting surface's atoms, other than H and terminal groups, and counts as broken once it's 25% longer or another atom has gone into it. ICOHP (more negative for a stronger covalent bond, and not a bond energy) and the bond order ICOBI come from our DFT code's own, still provisional projection, and compare only between bonds of the same elements. Bader's charges are left out where their basins are in doubt. Löwdin's depend on the projection, and show only trends.", "added_atoms": [{"atoms": "4 F, bonded to 2 Rh", "height_over_those_Å": 1.47, "Bader_charge_e": -0.59, "Löwdin_charge_e": -0.49, "F–Rh": {"length_Å": 2.056, "ICOHP_eV": -2.2, "ICOBI": 0.25}}], "lowest_and_highest_added_atom_over_the_starting_top_Å": [1.51, 1.51], "mean_distance_to_the_nearest_like_added_atom_Å": {"F": 2.68}, "the_surface's_atoms": [{"atoms": "8 Rh, bonded to 1 F of the added atoms", "rise_Å": 0.04, "Bader_charge_e": [-0.04, 0.24], "change_of_Löwdin_charge_e": 0.24, "back_bonds_an_atom": {"before": 8.0, "kept": 8.0}, "kept_back_bonds": {"to": "Rh", "length_Å": [2.65, 2.676], "ICOHP_eV": [-1.33, -1.21], "ICOBI": [0.267, 0.25]}}], "broken_back_bonds_in_the_cell": 0}, "levels_eV": {"work_function_before_and_after": {"r²SCAN+rVV10": [5.2, 5.9], "RPBE": [4.92, 5.56], "rev-vdW-DF2": [5.38, 6.0]}, "its_change": {"r²SCAN+rVV10": 0.7, "RPBE": 0.64, "rev-vdW-DF2": 0.62}}, "other_structures": {"others_that_r²SCAN+rVV10_relaxed_to_within_0.01_to_0.2_eV_a_cell": 4, "some_with_other_sites_or_bonds (which needn't be the next lowest)": [{"r²SCAN+rVV10_energy_above_this_one_eV_a_cell": 0.5, "added_atoms": "4 F bonded to 2 Rh. Broken bonds of the surface's own: 8. New ones: 4."}]}, "structure": {"about": "Relaxed in r²SCAN+rVV10, in Cartesian Å, and without its 32 deepest atoms.", "cell": [[10.714, 0.0, 0.0], [0.0, 10.714, 0.0], [0.0, 0.0, 27.0]], "added": ["F 6.70 8.04 11.02", "F 9.38 8.04 11.02", "F 1.34 8.04 11.02", "F 4.02 8.04 11.02"], "others": ["Rh 6.70 6.60 9.55", "Rh 9.37 6.60 9.55", "Rh 1.34 6.60 9.55", "Rh 4.02 6.60 9.55", "Rh 9.37 9.47 9.55", "Rh 1.34 9.47 9.55", "Rh 4.02 9.47 9.55", "Rh 6.70 9.47 9.55", "Rh 9.38 3.98 9.50", "Rh 1.34 3.98 9.50", "Rh 6.70 1.37 9.50", "Rh 9.37 1.37 9.50", "Rh 1.34 1.37 9.50", "Rh 4.02 3.98 9.50", "Rh 4.02 1.37 9.50", "Rh 6.70 3.98 9.50", "Rh 8.04 5.37 7.71", "Rh 0.00 5.37 7.71", "Rh 2.68 5.37 7.71", "Rh 5.36 5.37 7.71", "Rh 5.36 10.70 7.71", "Rh 8.04 10.70 7.71", "Rh 0.00 10.70 7.71", "Rh 2.68 10.70 7.71", "Rh 8.04 8.04 7.70", "Rh 10.71 8.04 7.70", "Rh 2.68 8.04 7.70", "Rh 5.36 8.04 7.70", "Rh 8.04 2.68 7.67", "Rh 0.00 2.68 7.67", "Rh 2.68 2.68 7.67", "Rh 5.36 2.68 7.67", "Rh 4.02 6.70 5.80", "Rh 6.70 6.70 5.80", "Rh 6.70 9.38 5.80", "Rh 9.37 6.70 5.80", "Rh 1.34 6.70 5.80", "Rh 4.02 9.38 5.80", "Rh 9.37 9.38 5.80", "Rh 1.34 9.38 5.80", "Rh 4.02 4.01 5.77", "Rh 4.02 1.35 5.77", "Rh 6.70 4.01 5.77", "Rh 6.70 1.35 5.77", "Rh 9.37 4.01 5.77", "Rh 9.37 1.35 5.77", "Rh 1.34 4.01 5.77", "Rh 1.34 1.35 5.77"]}, "notes_on_the_results": {"doubts": ["Of the starting surface: In r²SCAN+rVV10 the program warned of: unconfirmed nonmagnetic state."]}, "run_times": ["r²SCAN+rVV10 relaxation of the starting surface in our DFT code, with other functionals' single points (80 atoms): 3,024 s on 16 vCPUs (AMD EPYC).", "r²SCAN+rVV10 relaxations of a gas in our DFT code, with other functionals' single points, 6 runs (1 to 4 atoms): 29 to 2,382 s each on 8 vCPUs (AMD EPYC).", "relaxations with the treatment undone, on the learned potential PET-MAD-S (1.6): 33 s on 32 vCPUs (AMD EPYC 9755).", "r²SCAN+rVV10 relaxations of the surfaces that products leave behind, in our DFT code, with other functionals' single points, 2 runs (79 to 83 atoms): 1,570 to 9,618 s each on 32 vCPUs (AMD EPYC, Intel Xeon).", "basin hopping on the learned potentials PET-MAD-XS and PET-MAD-S (1.6), 2 runs (84 atoms): 737 to 764 s each on 16 vCPUs (Intel Xeon).", "r²SCAN+rVV10 relaxations of a coverage's candidates in our DFT code, with other functionals' single points (84 atoms): 15,672 s on 32 vCPUs (Intel Xeon).", "relaxations with a learned potential, and not DFT (84 atoms): 2 s on one shared H100."]}